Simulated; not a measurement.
{"formula": "Cd2Sn2SbP3", "space_group": "C2", "property": "dielectric response", "method": {"name": "r²SCAN perturbation theory for the field, and r²SCAN+rVV10 finite displacements for the vibrations, at 0 K", "program": "our DFT code", "known_error": "In our tests against measurements, in r²SCAN, electronic permittivities of main-group and closed-shell compounds were typically 4% too high (65 crystals), and static ones under 20 were 4% off (85, mostly measured at room temperature)."}, "notes": ["In our tests on crystals that have gaps under 1.5 eV and no Pb or Bi, the electronic permittivity was up to 40% off.", "The indices and the reflectance, at normal incidence, hold well below the gap and above the vibrations, and the polarisability is by Clausius and Mossotti's relation. A single permittivity is a mean over directions, and the single index and the reflectance follow from the mean electronic permittivity. The principal indices are listed lowest first, and the birefringence is their spread.", "Tensors have x along a and y in the plane of a and b, and a Born tensor is that of the atom at its site's listed position, with a row for each direction of the field. An element's sites are numbered in the structure's order.", "The listed frequencies are harmonic, at Γ and transverse, with each degenerate set given once. Stability away from Γ wasn't calculated.", "The static permittivity is for a cell that keeps its shape, so it leaves out any part from a piezoelectric strain.", "The remaining notes are on the crystal's structure and ground state.", "The ground state's two gaps alone don't show whether spin–orbit coupling has inverted the bands."], "caution": "Some of these results are doubtful; see the notes after them.", "values": {"static_permittivity": 15.1, "electronic_permittivity": 12.5, "ionic_permittivity": 2.66, "refractive_index": 3.53, "principal_refractive_indices": [3.469, 3.511, 3.612], "birefringence": 0.143, "reflectance_below_the_gap": 0.312, "electronic_polarisability_Å3_per_formula_unit": 41.3, "static_permittivity_tensor": [[15.7, 0, 0], [0, 15.1, 0], [0, 0, 14.6]], "electronic_permittivity_tensor": [[13.0, 0, 0.1], [0, 12.3, 0], [0.1, 0, 12.0]], "born_charges_e": [{"site": "Cd", "mean": 2.09, "tensor": [[1.99, 0, -0.14], [-0.02, 2.17, 0.05], [-0.1, -0.14, 2.12]]}, {"site": "Sn", "mean": 2.52, "tensor": [[2.64, -0.14, 0.11], [0.14, 2.48, -0.46], [-0.04, 0.17, 2.43]]}, {"site": "Sb", "mean": -1.56, "tensor": [[-1.75, 0, 0.2], [0, -1.43, 0], [0.07, 0, -1.5]]}, {"site": "P1", "mean": -2.64, "tensor": [[-3.16, 0, -0.05], [0, -2.35, 0], [0.08, 0, -2.42]]}, {"site": "P2", "mean": -2.51, "tensor": [[-2.17, 0.07, -0.04], [0.19, -2.76, 0.09], [0.07, 0.04, -2.59]]}], "infrared_active_frequencies_cm-1": [48, 49, 68, 70, 79, 87, 135, 139, 164, 165, 186, 190, 267, 271, 283, 292, 298, 316, 320, 322, 333], "permittivity_that_each_adds": [0.02, 0.0, 0.0, 0.01, 0.03, 0.01, 0.12, 0.05, 0.21, 0.0, 0.04, 0.09, 0.33, 0.3, 0.4, 0.13, 0.39, 0.27, 0.0, 0.01, 0.23], "other_optical_frequencies_cm-1": [], "highest_polar_longitudinal_frequency_cm-1": 344}, "structure": {"cell": {"a": 13.273, "b": 6.029, "c": 6.097, "beta": 116.65}, "sites": [["Cd", "4c", 0.1358, 0, 0.8632], ["Sn", "4c", 0.1286, 0.5332, 0.3909], ["Sb", "2a", 0, 0.2603, 0], ["P", "2b", 0, 0.7672, 0.5], ["P", "4c", 0.2505, 0.2739, 0.7393]], "relaxed_in": "r²SCAN+rVV10", "starting_structure": "a calculated one from the Open Quantum Materials Database"}, "ground_state": {"method": "r²SCAN+rVV10", "program": "our DFT code", "energy_above_hull_meV_per_atom": 25, "magnetic_order": "none"}, "repeats": [{"of": "the dielectric response", "report": ["The electronic permittivity wasn't repeated. In r²SCAN+rVV10 the least direct gap is only 0.46 eV, and under 1 eV VASP's response needs more k-points than we give it time for. The repeat of the ions' part gave nothing.", "The Born charges weren't repeated either, so only the lowest and highest transverse frequencies count as repeated.", "VASP calculated the vibrations at Γ from displacements in r²SCAN+rVV10, for the crystal as our DFT code relaxed it.", "Optical vibrations at Γ run from 48 to 333 cm⁻¹, and number 21. The lowest one's kinetic energy is 57% Cd, 20% Sn and 15% Sb, and the highest one's 86% P and 14% Sn. In a polar crystal these are the transverse frequencies."], "run_times": {"this_calculation": ["Our DFT code, r²SCAN+rVV10 finite-difference Γ-point phonons with their ground state (8 atoms, 720 k-points): 9.4 min on 16 vCPUs (AMD EPYC)."]}}], "notes_on_the_results": {"notes": ["The least direct gap is only 0.46 eV in r²SCAN, whose gaps are usually too narrow, so the electronic permittivity and the figures that follow from it may be too large. In our tests r²SCAN's ε∞ was 7% above measurement in GaAs, but 29% in Cu₂O, whose band edge has d states.", "Of the 2.66 that the ions add to the mean permittivity, 0.40 comes from the vibration at 283 cm⁻¹ (kinetic energy 88% P), 0.39 from that at 298 cm⁻¹ (81% P and 15% Sn) and 0.33 from that at 267 cm⁻¹ (85% P and 14% Cd). The lowest vibration that adds 0.1 or more is at 135 cm⁻¹ (63% Cd, 25% Sn and 12% Sb), and adds 0.12. The polar vibrations' mean frequency, weighted by what each adds and taken over inverse squares, is 239 cm⁻¹. That leaves out those under 135 cm⁻¹, which together add only 0.07.", "The lowest optical vibration's kinetic energy is 57% Cd, 19% Sn and 15% Sb, and the highest one's 86% P and 14% Sn.", "Spin–orbit coupling may invert the bands, and these values, which leave it out, could then be far off.", "The remaining notes are on the crystal's structure and ground state.", "In r²SCAN+rVV10, a gap as narrow as this crystal's is often half the real one, or less."]}, "run_times": {"this_property": ["Our DFT code, r²SCAN+rVV10 finite-difference Γ-point phonons with their ground state (8 atoms, 200 k-points): 3.0 min on 16 vCPUs (AMD EPYC).", "Our DFT code, r²SCAN DFPT permittivity and Born charges with their ground state (8 atoms, 200 k-points, further k-points of its own for the field's response): 3.2 min on 16 vCPUs (AMD EPYC).", "Together these used 99 vCPU-minutes."]}}